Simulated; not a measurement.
{"material": "amorphous Si₅₂Al₄₈ oxynitride with 20% N", "nominal_atomic_percent": {"Al": 18.46, "N": 12.31, "O": 49.23, "Si": 20.0}, "how_its_cells_were_made": "The learned potential PET-MAD-S 1.6 cooled 6 melts of about 98 atoms (starting temperature 3900 to 4300 K) at 85 to 95 K/ps, with its pressure corrected to DFT's, to 45% of their starting temperature, and then to 300 K in a few ps. VASP, in r²SCAN+rVV10 without spin, then relaxed each glass's atoms and volume at 0 K. Springs kept the hot anions from pairing. So fast a quench leaves more disorder than a real glass has, and the composition may really crystallise or unmix.", "cell": "Number 3 of 6. One cell's values scatter about the glass's.", "atoms_in_the_cell": {"Al": 18, "N": 12, "O": 49, "Si": 20}, "structure": {"method": "A learned potential's quench, last relaxed in r²SCAN+rVV10 by our DFT code.", "cubic_cell_side_angstrom": 10.473, "positions_angstrom": {"Al": [[4.78, 8.46, 6.88], [10.03, 8.07, 4.92], [1.7, 3.07, 2.6], [5.56, 2.27, 7.05], [5.59, 4.22, 1.17], [7.73, 9.84, 1.83], [8.66, 4.04, 0.39], [8.55, 9.19, 9.31], [7.51, 6.66, 4.11], [10.19, 7.22, 7.86], [1.09, 6.19, 3.0], [8.4, 2.04, 5.8], [4.62, 5.61, 3.45], [10.42, 10.18, 6.78], [5.4, 8.73, 3.2], [9.69, 3.52, 3.42], [2.8, 7.79, 4.13], [7.72, 6.28, 9.22]], "N": [[7.33, 5.43, 5.6], [7.71, 6.65, 2.18], [4.83, 0.35, 10.46], [0.42, 1.99, 3.73], [6.19, 6.84, 10.0], [9.63, 3.66, 5.31], [5.18, 6.56, 7.35], [9.99, 9.97, 8.61], [2.17, 2.59, 6.04], [2.13, 9.95, 10.07], [3.66, 9.02, 3.18], [4.32, 8.63, 8.66]], "O": [[1.29, 4.46, 9.27], [5.04, 2.36, 5.06], [1.76, 3.19, 0.93], [10.4, 9.94, 4.88], [6.76, 9.85, 3.51], [0.0, 8.35, 6.58], [6.04, 8.61, 1.54], [8.86, 3.59, 1.98], [3.11, 1.07, 1.89], [6.27, 2.01, 9.01], [2.82, 2.49, 8.83], [3.44, 7.67, 5.83], [2.51, 5.56, 7.21], [1.06, 7.01, 8.91], [10.1, 1.5, 6.39], [3.02, 0.74, 4.43], [5.83, 9.23, 5.79], [5.74, 4.07, 3.03], [7.0, 9.89, 8.87], [8.56, 7.6, 8.49], [1.26, 10.09, 2.71], [9.15, 10.45, 2.64], [6.9, 4.03, 0.02], [4.21, 1.16, 7.16], [8.17, 8.28, 4.86], [8.65, 8.54, 0.6], [0.73, 4.49, 3.13], [1.64, 0.4, 7.57], [7.25, 4.9, 8.19], [0.07, 6.89, 1.79], [1.08, 7.55, 4.16], [7.41, 0.61, 0.64], [4.47, 3.03, 0.7], [5.2, 3.96, 7.21], [7.96, 0.31, 5.86], [9.41, 6.27, 4.5], [9.78, 5.7, 7.1], [8.88, 3.18, 9.35], [0.58, 1.73, 9.66], [2.92, 6.25, 3.2], [3.51, 6.1, 9.55], [4.31, 5.23, 5.16], [7.52, 2.39, 4.25], [5.56, 1.55, 2.52], [7.38, 2.65, 7.1], [8.93, 5.83, 10.46], [5.1, 5.9, 1.63], [5.71, 7.09, 3.86], [3.15, 3.25, 3.54]], "Si": [[9.05, 5.23, 5.77], [7.23, 9.62, 5.09], [2.69, 1.68, 7.43], [3.75, 6.09, 6.37], [4.5, 1.53, 1.23], [4.79, 7.01, 9.06], [2.07, 5.79, 8.79], [3.36, 2.28, 4.79], [6.29, 7.01, 1.23], [0.52, 2.53, 5.47], [6.04, 2.58, 3.69], [2.8, 10.41, 3.01], [1.61, 2.96, 9.84], [3.68, 9.8, 9.72], [10.47, 0.29, 3.45], [7.39, 3.26, 8.78], [6.22, 5.17, 6.85], [0.91, 0.18, 9.21], [6.43, 0.54, 9.84], [9.07, 7.01, 1.22]]}}, "density": {"method": "The volume that VASP's r²SCAN+rVV10 gave after the learned potential's quench.", "known_error": "It was 4% from the measured density (root mean square) in 45 oxide glasses and dense films.", "g_per_cm3": 2.89}, "thermal_conductivity": {"method": "Calculated by the harmonic theory of Allen and Feldman, in r²SCAN+rVV10 without spin, by our plane-wave PAW DFT code. That relaxed the cell's atoms again at its volume, to 0.003 eV/Å, and found its force constants by perturbation theory, at 500 eV and Γ. They were interpolated to 4×4×4 wavevectors, with the long-ranged forces of the Born charges. A mode's diffusivity sums its couplings to the others by the heat flux, and we gave that sum's delta function a Gaussian's standard deviation of 1.6 meV, which is four spacings of the lower half of the modes. The modes have Bose–Einstein statistics, and the structure is frozen at every temperature. Anharmonicity, the long free paths of sound waves, any electrons' heat and a film's interfaces are left out.", "known_error": "It usually reads low, and it failed its check on films. For about 55 bulk oxide glasses at room temperature, it gave a median 0.8 of the measured value, and 0.65 to 1.1 for eight in ten. About a quarter of those were measured as diffusivities, which we multiplied by our own heat capacities. For 19 oxide and nitride films the median was 0.8 too, but that range was 0.5 to 1.6, and it predicted the changes between one laboratory's films no better than assuming none. In–Zn and In–Ga–Zn oxides read 0.45 to 0.75, and no oxide of Hf or Zr could be checked. Other temperatures are nearly unchecked, and the cold values can be much lower still, as Si₃N₄'s was at 100 K.", "at_300_k_w_per_m_k": 1.12, "along_x_y_and_z_at_300_k_w_per_m_k": [1.16, 1.09, 1.1], "by_temperature_w_per_m_k": {"100 K": 0.452, "150 K": 0.694, "200 K": 0.878, "250 K": 1.01, "300 K": 1.12, "400 K": 1.26, "500 K": 1.34, "600 K": 1.39}}, "dielectric_response": {"method": "Perturbation theory in r²SCAN+rVV10 by our DFT code, on a shifted 2×2×2 mesh, with the ions' part from the harmonic modes at Γ. One soft mode can dominate that part in a cell.", "known_error": "These weren't themselves checked against measurements. In 356 oxide cells both constants were a median 2% above those of a method in VASP, whose static constant erred by about 25% against measured oxides. That one was 1.6 to 1.8 times too high for five of nine films with much La or Zr, and only 0.4 to 0.6 of the four highest measured constants, those of Nb₂O₅, SrTa₂O₆, LaLuO₃ and a bismuth borate.", "electronic_dielectric_constant": 2.87, "static_dielectric_constant": 7.23, "mean_born_charges_e": {"Al": 2.8, "N": -2.12, "O": -1.79, "Si": 3.15}}, "run_times": ["r²SCAN+rVV10 relaxation, perturbation theory with a field and Allen–Feldman sums in our DFT code (99 atoms): 345 s on 16 vCPUs (AMD EPYC)."]}